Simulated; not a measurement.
{"formula": "Mn2Ni5Ga", "space_group": "I4/mmm", "property": "magnetocrystalline anisotropy and orbital moments", "method": {"name": "r²SCAN with spin–orbit coupling, in the projected form, by second variation, summed by tetrahedra", "program": "dft", "known_error": "On 20 ferromagnetic metals in our tests, given their measured structures and orders, it had the measured easy direction for 16 and the anisotropy constant within a factor of two for 10, but another order can reverse its sign. r²SCAN has no unique form for spins that can tilt. On 60 random magnets with small cells, in the DFT code but with smearing, older PAW data and coarser k-meshes, the spin–orbit part in its multicollinear form, which we trust less, differed from the projected form's by a median of 21%, and had the other sign for 6. In the projected form, second variation came within 10% of self-consistent runs for 56 of the 58 of those that had both."}, "notes": ["The anisotropy is for 0 K, and includes the dipolar energy. We haven't tested the orbital moments against measurements.", "The remaining notes are on the crystal's structure and ground state.", "r²SCAN can give a metal moments that are too large, or that the real one lacks, and can choose the wrong order."], "structure": {"cell": {"a": 3.657, "c": 13.715}, "sites": [["Mn", "4e", 0, 0, 0.251], ["Ni", "2a", 0, 0, 0], ["Ni", "8g", 0, 0.5, 0.1219], ["Ga", "2b", 0, 0, 0.5]], "relaxed_in": "r²SCAN", "starting_structure": "a calculated one from the Alexandria database"}, "values": {"anisotropy_constant_MJ_per_m3": -0.41, "anisotropy_energy_meV_per_magnetic_atom": -0.078, "easy_plane_at_right_angles_to": "c", "direction_is_clear_of_the_k_point_error": true, "orbital_moments_μB": {"spins along c": {"Mn": 0.013, "Ni1": 0.039, "Ni2": 0.01}, "spins along a": {"Mn": 0.015, "Ni1": 0.052, "Ni2": 0.004}}}, "ground_state": {"method": "r²SCAN", "program": "dft", "energy_above_hull_meV_per_atom": 35, "magnetic_order": "antiferromagnetic"}, "notes_on_the_results": {"notes": ["In the calculated order, spins are opposed in all of the Mn–Mn pairs at 2.59 Å and in all of the Mn–Ni1 pairs at 3.44 Å. An element's sites are numbered as they come in the structure. The real crystal's pattern can be another.", "Spin–orbit coupling is added to the collinear state by second variation. In r²SCAN the spin moments within atomic spheres are Mn ±3.56, Ni1 ±0.65, Ni2 ±0.14 μB. The magnetic atoms are taken to be those of Mn and Ni1.", "The spins lie in the plane at right angles to c. Along c they cost 0.078 meV per magnetic atom more, so K = −0.41 MJ/m³, to within about 0.03 from the k-points and how they are summed.", "In meV per magnetic atom, the energy along a less that along c is made of −0.138 from spin–orbit coupling in second variation with smearing, +0.008 from removing the smearing and +0.053 from the dipolar fields between the atoms (without a sample's shape). Half the change in each element's spin–orbit energy is Mn −0.106, Ni −0.031, Ga −0.001. That splits what two elements cause together equally between them, and would add up to the first part if second order were exact.", "Orbital moments are means over a site's atoms, projected on orthogonalised (Löwdin) atomic orbitals, in second variation, and positive where parallel to the atom's spin.", "The dipolar part is summed over the spin density of the run without spin–orbit coupling. It leaves out each atom's field on itself, taking an atom to be all the points that lie nearest to it.", "In its projected form, r²SCAN sees the spin density only along the direction that is being tested, so a tilt of the spins away from that direction has no exchange field.", "The finest k-mesh has 1,600 points. The directions' energies are summed on it by tetrahedra, which have no smearing but converge more slowly with the k-mesh. The density, the spin and orbital moments and the elements' shares have a Gaussian smearing of 0.1 eV. The PAW data and the cutoff, of 528 eV, are the defaults of the DFT code."]}, "run_times": {"this_property": ["r²SCAN single point (16 atoms, 200 k-points, spin-polarised): 42 s on 8 vCPUs (Intel Xeon).", "NumPy and SciPy, dipolar sum over the spin density: 10 s on 8 vCPUs (Intel Xeon).", "r²SCAN single point with force-theorem magnetic anisotropy, continued from the converged state (16 atoms, 200 k-points, 1,600-point k-mesh for the non-self-consistent bands, spin-polarised): 9.5 min on 8 vCPUs (Intel Xeon).", "Together these used 83 vCPU-minutes."]}}